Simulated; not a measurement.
{"formula": "Rb2VIBr5", "space_group": "Imm2", "property": "magnetocrystalline anisotropy and orbital moments", "method": {"name": "r²SCAN with spin–orbit coupling, by second variation with a local stand-in for r²SCAN's exchange–correlation kernel in the spins' response", "program": "dft", "known_error": "On insulators with first-row d³ or high-spin d⁵ ions in our tests, it missed the measured anisotropy by up to 0.35 meV per magnetic atom."}, "notes": ["These values belong to the calculated collinear order, which may well not be the real one, and another order would have others.", "The finest k-mesh has 1,000 points, with 162 empty bands and a smearing of 0.1 eV.", "An element's sites are numbered as they come in the structure.", "The remaining notes are on the crystal's structure and ground state.", "The ground state's two gaps alone don't show whether spin–orbit coupling has inverted the bands.", "In our tests on five chlorides and bromides, the gap in r²SCAN with a U was up to 1.5 eV too narrow.", "With spin–orbit coupling a gap in r²SCAN+U+rVV10 is usually too narrow, unless the bands are inverted, so it needn't be nearer the real one than the gap without.", "r²SCAN+U+rVV10 can choose the wrong magnetic order, or give one to a crystal that really has none.", "A U can give moments to a compound with one d electron that really has none, as it does the metal SrVO₃, and VO₂, whose ions really pair.", "With a U, an order of the d orbitals can distort a crystal far more than it really does."], "caution": "Some of these results are doubtful; see the notes after them.", "structure": {"cell": {"a": 7.35, "b": 7.384, "c": 10.728}, "sites": [["Rb", "2a", 0, 0, 0], ["Rb", "2a", 0, 0, 0.4983], ["V", "2b", 0, 0.5, 0.2453], ["I", "2b", 0, 0.5, 0.5014], ["Br", "2b", 0, 0.5, 0.0113], ["Br", "8e", 0.2371, 0.2623, 0.2497]], "relaxed_in": "r²SCAN+U+rVV10 (U = 1 eV on V)", "starting_structure": "a calculated one from the Alexandria database"}, "values": {"anisotropy_constant_MJ_per_m3": null}, "ground_state": {"method": "r²SCAN+U+rVV10", "program": "dft", "energy_above_hull_meV_per_atom": 69, "magnetic_order": "ferromagnetic", "kind_of_order_is_decided_in_this_method": false}, "notes_on_the_results": {"notes": ["None of the figures below is given as a value, since r²SCAN loses the gap that the crystal has in its ground state.", "Spin–orbit coupling is added to the collinear state by second variation. In r²SCAN the spin moments within atomic spheres are V 1.18, I −0.06, Br2 −0.04 μB. This calculation leaves out the U, so its moments and gap differ from the ground state's.", "The easiest direction comes out as c. Spins along a cost 3.44 meV per magnetic atom more, and along b, the hardest, 3.44. The barrier between the first two is K = 1.89 MJ/m³, to within about 0.55 from the k-points and their smearing.", "Orbital moments within atomic spheres, in second variation, with the spins along c and then along a, and positive where parallel to the atom's spin: V −0.113 and −0.024; I 0.069 and 0.021; Br1 0.017 and 0.002; Br2 0.003 and 0.007 μB.", "The remaining notes are on the crystal's structure and ground state.", "The crystal's structure is within 0.1 Å of space group I4mm.", "The crystal's relaxation began in space group I4mm with 9 atoms in the primitive cell, and didn't keep that symmetry.", "The magnetic order is undecided, since the lowest states are too close to rank with confidence. The spins lie 7.3 Å or more apart and hardly couple, so they would be paramagnetic at all but the lowest temperatures.", "The gap depends on the order: in r²SCAN+U+rVV10 and on the same k-points, another state, with opposed spins and no net moment, has a gap that is 0.14 eV wider."]}, "run_times": {"this_property": ["r²SCAN single point with force-theorem magnetic anisotropy (9 atoms, 48 k-points, spin-polarised): 97 s on 4 vCPUs (Intel Xeon).", "r²SCAN single point with force-theorem magnetic anisotropy, 2 runs (9 atoms, 5×5×5 k-mesh, spin-polarised): 86 s and 7.0 min (10×10×10 k-mesh for the non-self-consistent bands) on 16 vCPUs (Intel Xeon).", "pymatgen, Ewald sums of magnetic dipoles: 1 s on 4 vCPUs (Intel Xeon).", "Together these used 2.3 vCPU-hours."]}}